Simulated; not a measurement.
{"formula": "Cd2SiO4", "space_group": "Fddd", "property": "surface energy and band edges", "of": {"face": "(0 0 1)", "termination": "2 O, with Cd2Si at 0.88 Å beneath it as cut"}, "method": {"name": "r²SCAN on a slab, with HSE06 for the band edges that are marked so", "program": "dft", "known_error": "In our tests on ten faces, ionisation energies were on average 0.4 eV off in HSE06 and 0.8 in r²SCAN, and up to 1.1 and 1.7 too low (MgO), and seven faces' affinities 0.3 and 0.4 eV off on average, and up to 0.9 and 1.2; the surface energy is untested."}, "notes": ["The band edges are the crystal's own, and leave out the face's states in the gap.", "The cut breaks 13.6 Cd–O (2.20 Å) bonds per nm², for the two new faces together.", "The slab is bare and stoichiometric. A learned potential (PET-OMat) chose its cut and starting positions, from which r²SCAN relaxed it, with its middle held. A reconstruction may have been missed.", "The remaining notes are on the crystal's structure and ground state.", "The gap of an oxide of Zn, Cd, In or tetravalent Sn in r²SCAN is often half the real one."], "structure": {"origin_choice": 2, "cell": {"a": 6.013, "b": 9.815, "c": 11.871}, "sites": [["Cd", "16f", 0.125, 0.4407, 0.125], ["Si", "8a", 0.125, 0.125, 0.125], ["O", "32h", 0.0306, 0.2709, 0.4488]], "relaxed_in": "r²SCAN", "starting_structure": "a calculated one from the Materials Project", "slab": {"atoms": 42, "thickness_A": 17.8, "surface_cell": {"a": 5.75, "b": 5.76, "gamma": 117.0}}}, "values": {"surface_energy_J_per_m2": 0.96, "ionisation_energy_eV": 7.1, "electron_affinity_eV": 4.91, "ionisation_energy_hse06_eV": 7.79, "electron_affinity_hse06_eV": 4.59, "gap_at_face_eV": 2.0, "empty_surface_states_below_conduction_bottom_eV": 0.18, "tensile_surface_stress_averaged_over_directions_N_per_m": 2.4, "outer_atoms_move_out_from_slab_middle_A": {"O": -0.04}}, "ground_state": {"method": "r²SCAN", "program": "dft", "energy_above_hull_meV_per_atom": 0, "magnetic_order": "none"}, "run_times": {"this_property": ["The learned potential PET-OMat, first guess at the structure, which DFT may not use (14 atoms): 11 s on 4 vCPUs (AMD EPYC).", "The learned potential PET-OMat, screening and relaxations of candidate slabs, 3 runs (at most 128 atoms): from 70 s (1 face) to 9.6 min (13 faces) on 16 vCPUs (AMD EPYC), summing to 13 min.", "r²SCAN relaxation in a fixed cell, 6 runs (9 k-points, cell with vacuum): from 10 s (28 atoms, 5 steps) to 62 s (70 atoms, 5 steps) on 16 vCPUs, summing to 2.5 min.", "r²SCAN single point, 5 runs (16 k-points, cell with vacuum): from 12 s (42 atoms) to 39 s (70 atoms) on 16 vCPUs, summing to 1.9 min.", "r²SCAN single point, 7 runs: from 12 s (14 atoms, 80 k-points) to 37 s (42 atoms, 6 k-points, cell with vacuum) on 4 vCPUs, summing to 2.9 min.", "r²SCAN single point with band energies, 3 runs (16 k-points, cell with vacuum): from 30 s (42 atoms, bands at 38 k-points) to 62 s (70 atoms, bands at 29 k-points) on 16 vCPUs (AMD EPYC), summing to 2.4 min.", "r²SCAN single point with band energies, 2 runs (14 atoms, bands at 1 k-point): 13 s (45 k-points) and 17 s (63 k-points) on 4 vCPUs (Intel Xeon).", "HSE06 single point (14 atoms, 63 k-points): 13 s on 16 vCPUs (Intel Xeon).", "HSE06 single point, 3 runs (cell with vacuum): from 23 s (42 atoms, 4 k-points) to 41 s (42 atoms, 6 k-points) on 16 vCPUs, summing to 1.7 min.", "Together these used 6.1 vCPU-hours.", "These runs were for 3 cuts of its faces together."]}}